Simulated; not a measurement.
{"formula": "ZnS", "space_group": "F-43m", "property": "a dopant's or impurity's charge states, levels and formation energy", "of": {"defect": "Br on S's site"}, "series": ["Guests on S's site in ZnS (F-43m)", "Br on S's site in different crystals"], "results": {"r²SCAN": {"method": {"name": "r²SCAN supercell at one k-point, searched from several starting structures in PBEsol, corrected for its size, and set against HSE06's band edges, with the energies of the states that are stable or nearly so from a larger supercell of 128 atoms", "program": "VASP 6.6.1 for the supercells and the alignment of the band edges, and our DFT code for the host's permittivities, gap in HSE06 and competing phases, with our own scripts for the search, the relaxations and the size correction", "known_error": "As it's run here, 16 levels of single donors were 0.12 eV from measured ones on average, or 39% of their mean depth. It gave no value for 4 more, which may be the harder ones. The tests of the method as it's run here weren't blind: the calculation, and our rules for which values count, were refined after results on those cases had been seen, though nothing was fitted to them. With earlier builds and no larger supercell, a blind test missed our pass mark on 20 donors, whose depths were 0.15 eV from measured ones on average (75% of the mean depth). Formation energies were checked only for 8 interstitial 3d metals in Si, and were 0.43 eV (16%) from measured ones on average, and mostly too low.", "formation_energies": "They are VASP's, all raised by 0.02 eV, which is our DFT code's difference from it on single points at a charge of +1, each with its own elements. That is because VASP's PAW files here are lighter."}, "values": {"host_band_gap_in_HSE06_eV": 3.38, "stable_charges": [1, 0], "transition_levels": [{"charges": "+1/0", "rests_on": "a hydrogen-like model with r²SCAN's band mass", "above_valence_band_eV": 3.34, "below_conduction_band_eV": 0.04, "kind": "shallow donor"}], "formation_energy_with_fermi_level_at_valence_band_top_eV": {"+1": -1.44, "0": 1.9, "-1": 5.73}, "formation_energy_with_fermi_level_in_mid_gap_eV": 0.25, "growth_for_these_energies": {"favours_the_defect": "most", "chemical_potentials_from_elements_at_0_K_eV": {"Br": -1.57, "S": -1.97}, "in_equilibrium_with": ["elemental Zn", "solid ZnBr₂ from the Materials Project"]}}, "bader_charges": {"method": "Bader's partition of r²SCAN's density in our DFT code, on VASP's structures and spins, in units of e. They are usually much smaller than formal charges.", "by_the_cell's_charge": {"+1": {"guest": -0.56, "atom_that_it_replaces": -0.97, "nearest_neighbours": [{"element": "Zn", "count": 4, "mean_charge": 0.97, "in_the_perfect_crystal": 0.97}]}}}, "second_code": {"method": "Our DFT code repeated the stable states in r²SCAN as single points on VASP's structures and spins, with its own PAW files and its own energies of the elements. It then searched each for a lower electronic state, with the spin free and the atoms held. The structures, the band edges, any change in a larger supercell and any hydrogen-like estimate are taken from the first calculation, so those aren't checked.", "formation_energy_from_the_elements_in_mid_gap": {"VASP_eV": 0.63, "dft_eV": 0.65, "difference_as_percent": 2.7}, "search_by_charge": {"+1": "It found no state more than 0.05 eV lower."}}}, "HSE06": {"method": {"name": "HSE06 supercell at one k-point, with the atoms relaxed from where r²SCAN left them after a search in PBEsol, and corrected for its size, with r²SCAN's changes of energy in a larger supercell of 128 atoms", "program": "Our DFT code, after the semilocal runs in VASP 6.6.1, with our own scripts for the search, the relaxations and the size correction", "known_error": "As it's run here, 19 levels of single donors were 0.10 eV from measured ones on average, or 32% of their mean depth. It gave no value for 1 more, which may be the harder ones. The tests of the method as it's run here weren't blind: the calculation, and our rules for which values count, were refined after results on those cases had been seen, though nothing was fitted to them. With an earlier build of VASP, no larger supercell and the atoms held, a blind test missed our pass mark on 20 donors, whose depths were 0.13 eV from measured ones on average (59% of the mean depth)."}, "values": {"host_band_gap_eV": 3.38, "stable_charges": [1, 0], "transition_levels": [{"charges": "+1/0", "rests_on": "a hydrogen-like model with r²SCAN's band mass", "above_valence_band_eV": 3.34, "below_conduction_band_eV": 0.04, "kind": "shallow donor"}]}, "second_code": {"method": "For a random sample, VASP repeated this study in HSE06 with its own PAW files, from the same structures of r²SCAN's, which it relaxed. It shares the host's gap, the step from the supercell's k-point to the valence-band top, the permittivity and r²SCAN's changes in a larger supercell. It tried only the spins that r²SCAN had, and made no search for a lower state.", "formation_energy_from_the_elements_in_mid_gap": {"dft_eV": 0.62, "VASP_eV": 0.58, "difference_as_percent": -5.3}, "result": "Neither code has a settled deep level."}}, "DD-RSH-CAM": {"method": {"name": "DD-RSH-CAM supercell at one k-point, with the atoms relaxed from where r²SCAN left them after a search in PBEsol, and corrected for its size, with r²SCAN's changes of energy in a larger supercell of 128 atoms", "program": "Our DFT code, after the semilocal runs in VASP 6.6.1, with our own scripts for the search, the relaxations and the size correction", "known_error": "As it's run here, 20 levels of single donors were 0.15 eV from measured ones on average, or 50% of their mean depth, and mostly too deep. The tests of the method as it's run here weren't blind: the calculation, and our rules for which values count, were refined after results on those cases had been seen, though nothing was fitted to them. With an earlier build of VASP, no larger supercell and the atoms held, a blind test missed our pass mark on 17 donors, whose depths were 0.19 eV from measured ones on average (79% of the mean depth)."}, "values": {"host_band_gap_eV": 4.09, "stable_charges": [1, 0], "transition_levels": [{"charges": "+1/0", "rests_on": "a hydrogen-like model with r²SCAN's band mass", "above_valence_band_eV": 4.06, "below_conduction_band_eV": 0.04, "kind": "shallow donor"}]}, "second_code": {"method": "For a random sample, VASP repeated this study in DD-RSH-CAM with its own PAW files, from the same structures of r²SCAN's, which it relaxed. It shares the host's gap, the step from the supercell's k-point to the valence-band top, the permittivity and r²SCAN's changes in a larger supercell. It tried only the spins that r²SCAN had, and made no search for a lower state."}}}, "agreement": "The functionals r²SCAN, HSE06 and DD-RSH-CAM agree that this defect can turn positive (a donor level), and that it is stable at a charge of +1 and 0. A level counts here however deep it is, and needn't dope the crystal. The one level that can be compared is (+1/0): r²SCAN, HSE06 and DD-RSH-CAM make it shallow by the same hydrogen-like model, and differ by under 1% of the gap. These results aren't independent: the hybrids start from r²SCAN's structures and spins, or from each other's, and try no other charge, and r²SCAN takes HSE06's band edges.", "formation_energy_from_the_elements_in_mid_gap": {"about": "The guest comes from its element at 0 K, and any atom that it replaces returns to its own, so no compound limits their chemical potentials. The Fermi level is in the middle of HSE06's gap, and each method has its own lowest charge there. The elements have r²SCAN's structures and magnetic orders in each method, but for weak moments and moves worth under 0.05 eV, and any change that r²SCAN found in a larger supercell is added in each. Unless it's noted otherwise, the r²SCAN and rev-vdW-DF2 values are VASP's, shifted by our DFT code's difference from it on single points in r²SCAN. The HSE06 value comes from the same code and supercells as its levels, with no dispersion forces. The rev-vdW-DF2 value comes from single points in VASP on r²SCAN's structures and spins, at each charge within 0.5 eV of the lowest in r²SCAN. HSE06's and rev-vdW-DF2's formation energies haven't been checked against measurements.", "r²SCAN": {"program": "VASP, shifted towards our DFT code", "charge": 1, "energy_eV": 0.65}, "HSE06": {"program": "our DFT code", "charge": 1, "energy_eV": 0.62, "by_charge_with_fermi_level_at_valence_band_top_eV": {"+1": -1.07}}, "rev-vdW-DF2": {"program": "VASP, shifted towards our DFT code", "charge": 1, "energy_eV": 0.74}, "agreement": {"on_the_sign": "they agree", "spread_eV": 0.12, "spread_as_percent_of_the_mean_size": 18}}, "explaining_quantities": {"about": "These are for the first supercell, and the charges that came out stable, except those whose energy is only an estimate. Each functional relaxes from the last one's structure, and stops once it's predicted to gain under 8 meV more (16 in r²SCAN, after its first step), so distances may be a few hundredths of an Å off its own minimum, or still the last one's. One k-point can split bonds that should be equal, by as much as 6% for a soft centre in a narrow gap, and so a splitting of that size doesn't show a real distortion. A guest's move off its site may be false too. Orbitals are Kohn–Sham ones at the supercell's one k-point, which misses the band edges, and count from that functional's own valence-band top with no correction for the cell's charge, so they aren't transition levels. The nearest atoms needn't all be bonded.", "host_band_edges_on_r²SCAN's_structure_with_the_mean_potentials_aligned": {"r²SCAN": {"valence_band_top_eV": 0.0, "conduction_band_bottom_eV": 2.7}, "HSE06": {"valence_band_top_eV": -0.45, "conduction_band_bottom_eV": 2.92}}, "host_static_permittivity_in_r²SCAN_principal_values": [8.5, 8.5, 8.5], "r²SCAN": {"moments_and_shares": "within VASP's atomic spheres", "nearest_atoms_of_the_replaced_atom_Å": {"Zn": [2.33, 2.33, 2.34, 2.34]}, "by_charge": {"+1": {"no_atom_moved_in_this_functional": true, "nearest_atoms_Å": {"Zn": [2.59, 2.59, 2.64, 2.64]}, "guest_off_its_site_Å": 0.01, "largest_move_of_a_host_atom_Å": 0.3, "the_cell's_moment_μB": 0, "highest_filled_orbital": {"eV": -0.15, "percent_on_the_guest": 1}, "lowest_empty_orbital": {"eV": 3.52, "percent_on_the_guest": 2}}}}, "HSE06": {"moments_and_shares": "Hirshfeld's and Voronoi's, in our DFT code", "nearest_atoms_of_the_replaced_atom_Å": {"Zn": [2.33, 2.33, 2.34, 2.34]}, "by_charge": {"+1": {"no_atom_moved_in_this_functional": true, "nearest_atoms_Å": {"Zn": [2.59, 2.59, 2.64, 2.64]}, "guest_off_its_site_Å": 0.01, "largest_move_of_a_host_atom_Å": 0.3, "the_cell's_moment_μB": 0, "highest_filled_orbital": {"eV": -0.19, "percent_on_the_guest": 1}, "lowest_empty_orbital": {"eV": 4.25, "percent_on_the_guest": 2}}}}, "DD-RSH-CAM": {"moments_and_shares": "Hirshfeld's and Voronoi's, in our DFT code", "nearest_atoms_of_the_replaced_atom_Å": {"Zn": [2.33, 2.33, 2.34, 2.34]}, "by_charge": {"+1": {"nearest_atoms_Å": {"Zn": [2.58, 2.58, 2.61, 2.61]}, "guest_off_its_site_Å": 0.0, "largest_move_of_a_host_atom_Å": 0.27, "the_cell's_moment_μB": 0, "highest_filled_orbital": {"eV": -0.2, "percent_on_the_guest": 1}, "lowest_empty_orbital": {"eV": 4.99, "percent_on_the_guest": 3}}}}}, "structure": {"host": {"relaxed_in": "r²SCAN", "relaxed_by": "our DFT code", "cell": {"a": 5.39}, "sites": [["Zn", "4a", 0, 0, 0], ["S", "4c", 0.25, 0.25, 0.25]], "starting_structure": "a measured one from the Crystallography Open Database"}, "defect_in_r²SCAN": {"supercell_vectors_Å": [[-8.085, 0.0, 8.085], [0.0, 8.085, 8.085], [-8.085, 8.085, 0.0]], "the_16_nearest_atoms_from_the_guest_by_charge_Å": {"+1": [["Zn", 1.5, -1.49, 1.5], ["Zn", -1.5, -1.48, -1.5], ["Zn", 1.51, 1.53, -1.52], ["Zn", -1.52, 1.54, 1.52], ["S", 2.71, -2.7, -0.02], ["S", 0.01, -2.7, -2.71], ["S", -0.02, -2.7, 2.71], ["S", -2.71, -2.7, 0.02], ["S", 2.71, -0.01, -2.71], ["S", 2.71, 0.03, 2.71], ["S", -2.71, -0.01, 2.71], ["S", -2.71, 0.03, -2.71], ["S", 2.71, 2.72, 0.02], ["S", 0.02, 2.72, 2.71], ["S", -2.71, 2.72, -0.02], ["S", -0.02, 2.72, -2.71]]}}}, "notes": {"on all the methods": ["Charges from +1 to −1 were calculated, in a supercell of 54 atoms whose images lie 11.4 Å apart. There, at one mean-value k-point, away from Γ, VASP relaxed 38 defect structures with PBEsol, and then, with r²SCAN, the best at each charge that the defect held. A relaxation stops, often at its first step in the second functional, once it is predicted to gain under 4 meV more in the first or 8 meV in the second (16 after its first step), and that gain is counted. One that runs out of steps may have up to 50 meV left. The size correction (after Kumagai and Oba) uses a static permittivity of 8.5. Of the structures in PBEsol, 24 began from random distortions, at charges of +1 and −1, and seven of these came to no usable end. Where PBEsol left other forms near the best there, the lowest few were relaxed in r²SCAN too. Last, two in PBEsol began from the best structure of a nearby charge. That stage found no clearly lower state that is counted.", "At a charge of −1 the extra electrons spread widely from each of the search's usual starting structures that settled in PBEsol, whose conduction band lies too low. So four distorted starting structures were relaxed again at a k-point where that band lies 0.62 eV higher. The lowest structure that kept those electrons localised was relaxed in r²SCAN at the usual k-point, and kept them there too.", "Only the nearest neighbours are listed, so longer bonds may be left out.", "Every value leaves out spin–orbit coupling, which in r²SCAN narrows the host's gap by 0.02 eV (1%).", "The host was relaxed with its symmetry kept. On a coarser k-mesh that both codes took, VASP's gap with the supercell's PAW files differs from our DFT code's in HSE06 by −0.023 eV (−0.7%), and in DD-RSH-CAM by −0.018 eV (−0.4%).", "DD-RSH-CAM's share of exact exchange comes from the electronic permittivity in r²SCAN, and wasn't made self-consistent. Fitted to the screening in the random-phase approximation on r²SCAN's bands, its inverse range is 1.30 Å⁻¹.", "The search can still miss a lower structure. In 91 settled defects of a random sample, twelve further random starting structures at each charge that they held lowered the least energy at some Fermi level by over 0.1 eV in 11, in r²SCAN's first supercell. The median of those falls was 0.4 eV (17% of the gap), and the largest 1.9 eV. Counting unstable charges too, 27 of 424 states fell by over 0.1 eV. This record's values include no such further random structures.", "To scale any error here, 0.1 eV is 3% of this crystal's gap in HSE06. The tests and other runs of ours that the methods' notes cite mostly used earlier builds of the programs."], "on r²SCAN": ["Aligned by the mean electrostatic potential, HSE06's valence-band top lies 0.45 eV below r²SCAN's, and its conduction-band bottom 0.22 eV above r²SCAN's, whose gap is 2.70 eV with the supercell's settings. Unless it is said below, a deep level stays put while those edges move, so its depth changes by that edge's shift.", "With r²SCAN, VASP also relaxed the states that are stable or nearly so in a larger supercell, of 128 atoms whose images lie 15.2 Å apart, and corrected them likewise. That changed their energies by −0.01 eV at +1. The results include those changes, while the structures are the first cell's. Any other charge takes the change of the nearest one that was repeated. Counting from the valence-band top, the first cell alone gave (+1/0) shallow, about 0.038 eV from the conduction-band bottom by a hydrogen-like model.", "The level (+1/0) is shallow: no deeper state of its electron was found by a search that began in PBEsol, and a hydrogen-like model with a calculated band mass of 0.2 free-electron masses binds it by roughly 0.038 eV. No negative state was found to be stable in the gap (though the crossing (+1/−1) lies only 0.21 eV inside the conduction band).", "At a charge of +1, it has 4 Zn at 2.59 to 2.64 Å, where S had 4 Zn at 2.33 Å.", "At a charge of −1 it or the atoms near it can rearrange, but the best such structure that was found misses being stable by 0.45 eV where it comes nearest: it has 4 Zn at 2.42 to 2.84 Å, where S had 4 Zn at 2.33 Å, and lies 0.5 Å off the site, and one Zn atom has moved 1.2 Å off its site.", "Br₂ is taken as no richer than at 1000 K and 1 bar, and all else is at 0 K. With the Fermi level less than 1.44 eV above the valence-band top its energy is below zero, so it would form until it had pushed the Fermi level back.", "HSE06 often makes so wide a gap too narrow, by a few tenths of an eV or, in the widest, by over 2 eV, so levels may lie further from one edge or both than is given, and one just inside the true gap may be missed. The edges' error also passes into the formation energies of charged states, and of those with a shallow or localised carrier.", "The chemical potentials rest on energies at 0 K in r²SCAN, by our DFT code, of the elements, the host and any competing phases, each relaxed within its symmetry and searched for lower magnetic states in small cells. Those phases were picked from lists of known and predicted crystals by earlier calculations and learned potentials' estimates, so one may have been missed. Unmeasured cells that seem to be only the host with a little of the guest weren't counted."], "on HSE06": ["Our DFT code then relaxed the perfect cell and four of the defect's structures in HSE06, on the same lattice. The perfect cell's atoms hardly moved. The valence-band top is the perfect cell's highest level, moved by HSE06's step from its k-point to the true top, and the gap of 3.4 eV is HSE06's by our DFT code.", "At each structure's end our DFT code searched for a lower electronic state, with the net spin free. The atoms were held in that search, so it can miss a state that is lower only once they have moved. For the states that count it found none more than 0.03 eV lower.", "With r²SCAN, VASP also relaxed the states that are stable or nearly so in a larger supercell, of 128 atoms whose images lie 15.2 Å apart, and corrected them likewise. That changed their energies by −0.01 eV at +1. HSE06 wasn't run in that cell, and its energies at those charges are given the same changes. Any other charge takes the change of the nearest one that was repeated.", "As the Fermi level rises through the gap, the defect's charge goes from +1 to 0. (+1/0) is shallow: no deeper state of its electron was found, and a hydrogen-like model with a calculated band mass of 0.2 free-electron masses binds it by roughly 0.038 eV. No negative state was found to be stable in the gap (though the crossing (+1/−1) lies only 0.31 eV inside the conduction band).", "Counting from the valence-band top, the study from r²SCAN's energies, in the same gap, has (+1/0) shallow, about 0.038 eV from the conduction-band bottom by a hydrogen-like model.", "At a charge of +1, it has 4 Zn at 2.59 to 2.64 Å, where S had 4 Zn at 2.33 Å.", "At a charge of −1 it can rearrange, but the best such structure that was found misses being stable by 0.66 eV where it comes nearest: it has 4 Zn at 2.42 to 2.84 Å, where S had 4 Zn at 2.33 Å, and lies 0.5 Å off the site, and one Zn atom has moved 1.1 Å off its site.", "The defect's own relaxation in HSE06 gained 0.00 eV at +1, 0.00 eV at 0 and 0.02 eV at −1.", "These further numbers aren't settled. Another state at a charge of 0 isn't counted, since some of the charge is in a band. If it is counted, then by HSE06's own states, at +1, 0 and −1, (+1/0) lies 0.58 eV inside the conduction band. The energy of so spread an electron depends on the cell. At its one k-point, the perfect crystal's lowest empty level lies 0.96 eV above the conduction-band bottom, and the electron gains up to 0.12 eV by exchange with itself.", "A shallow level's depth isn't the hybrid's own, since the model takes the mass and permittivity that the study in r²SCAN used. HSE06 often makes so wide a gap too narrow, by a few tenths of an eV or, in the widest, by over 2 eV, so levels may lie further from one edge or both than is given, and one just inside the true gap may be missed."], "on DD-RSH-CAM": ["Our DFT code then relaxed the perfect cell and four of the defect's structures in DD-RSH-CAM, on the same lattice. The perfect cell's atoms hardly moved. The valence-band top is the perfect cell's highest level, moved by DD-RSH-CAM's step from its k-point to the true top, and the gap of 4.1 eV is DD-RSH-CAM's by our DFT code. DD-RSH-CAM's share of exact exchange falls from 100% at short range to 18% at long range, which is the inverse of the crystal's electronic permittivity, and is half way between at 0.4 Å.", "At each structure's end our DFT code searched for a lower electronic state, with the net spin free. The atoms were held in that search, so it can miss a state that is lower only once they have moved. For the states that count it found none more than 0.03 eV lower.", "With r²SCAN, VASP also relaxed the states that are stable or nearly so in a larger supercell, of 128 atoms whose images lie 15.2 Å apart, and corrected them likewise. That changed their energies by −0.01 eV at +1. DD-RSH-CAM wasn't run in that cell, and its energies at those charges are given the same changes. Any other charge takes the change of the nearest one that was repeated.", "As the Fermi level rises through the gap, the defect's charge goes from +1 to 0. (+1/0) is shallow: no deeper state of its electron was found, and a hydrogen-like model with a calculated band mass of 0.2 free-electron masses binds it by roughly 0.038 eV. No negative state was found to be stable in the gap (though the crossing (+1/−1) lies only 0.14 eV inside the conduction band).", "Counting from the valence-band top, the study from r²SCAN's energies, in HSE06's gap of 3.4 eV, has (+1/0) shallow, about 0.038 eV from the conduction-band bottom by a hydrogen-like model.", "At a charge of +1, it has 4 Zn at 2.58 to 2.61 Å, where S had 4 Zn at 2.33 Å.", "At a charge of −1 it can rearrange, but the best such structure that was found misses being stable by 0.32 eV where it comes nearest: it has 4 Zn at 2.41 to 2.82 Å, where S had 4 Zn at 2.33 Å, and lies 0.5 Å off the site, and one Zn atom has moved 1.1 Å off its site.", "The defect's own relaxation in DD-RSH-CAM gained 0.01 eV at +1, 0.03 eV at 0 and 0.05 eV at −1.", "These further numbers aren't settled. Another state at a charge of 0 isn't counted, since some of the charge is in a band. If it is counted, then by DD-RSH-CAM's own states, at +1, 0 and −1, (+1/0) lies 0.39 eV inside the conduction band. The energy of so spread an electron depends on the cell. At its one k-point, the perfect crystal's lowest empty level lies 1.00 eV above the conduction-band bottom, and the electron gains up to 0.32 eV by exchange with itself.", "A shallow level's depth isn't the hybrid's own, since the model takes the mass and permittivity that the study in r²SCAN used."]}, "run_times": ["HSE06 single point, with a search for lower states, in our DFT code (54 atoms): 116 s on 8 vCPUs (AMD EPYC).", "HSE06 relaxation, with a search for lower states, in our DFT code, 5 runs (54 atoms): 53 to 479 s each on 8 vCPUs (AMD EPYC, Intel Xeon).", "HSE06 band edges of the host in our DFT code (2 atoms): 4 s on 16 vCPUs (AMD EPYC).", "DD-RSH-CAM single point, with a search for lower states, in our DFT code (54 atoms): 165 s on 8 vCPUs (AMD EPYC).", "DD-RSH-CAM relaxation, with a search for lower states, in our DFT code, 5 runs (54 atoms): 70 to 460 s each on 8 vCPUs (AMD EPYC, Intel Xeon).", "DD-RSH-CAM band edges of the host in our DFT code (2 atoms): 7 s on 16 vCPUs (AMD EPYC).", "HSE06 single point of a reference in our DFT code, 2 runs (4 to 32 atoms): 9 to 44 s each on 8 vCPUs (AMD EPYC).", "r²SCAN single point, with a search for lower states, in our DFT code, 2 runs (54 atoms): 49 to 119 s each on 8 vCPUs (Intel Xeon).", "r²SCAN single point of a reference in our DFT code, 2 runs (4 to 32 atoms): 4 to 5 s each on 8 vCPUs (AMD EPYC, Intel Xeon)."]}